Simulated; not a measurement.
{"formula": "Zn4O(AsO4)2", "space_group": "P2_1/c", "property": "point defect", "of": {"defect": "N on O's site", "site": ["O", "4e", 0.278, 0.1799, 0.1547]}, "method": {"name": "HSE06 supercell at one k-point, with the atoms held where r²SCAN left them after a search in PBEsol, and corrected for its size", "program": "VASP 6.6.1, with our DFT code for the band gap and the permittivities, and pydefect 0.10.1 for the correction"}, "notes": ["Each charge's spin was chosen at a k-point that splits degenerate levels, and in PBEsol unless another came close there, so a higher one may be the true one. Only the nearest neighbours are listed, so longer bonds may be left out.", "The remaining notes are on the crystal's structure and ground state.", "The gap of an oxide of Zn, Cd, In or tetravalent Sn in r²SCAN is often half the real one."], "caution": "Some of these results are doubtful; see the notes after them.", "structure": {"cell": {"a": 9.798, "b": 8.184, "c": 10.41, "beta": 120.9}, "sites": [["Zn", "4e", 0.0162, 0.1927, 0.0059], ["Zn", "4e", 0.295, 0.7428, 0.9578], ["Zn", "4e", 0.3457, 0.1816, 0.5226], ["Zn", "4e", 0.3986, 0.0207, 0.8453], ["As", "4e", 0.0013, 0.5166, 0.2146], ["As", "4e", 0.3431, 0.5048, 0.7348], ["O", "4e", 0.022, 0.0001, 0.1363], ["O", "4e", 0.055, 0.6572, 0.8867], ["O", "4e", 0.1053, 0.1709, 0.4043], ["O", "4e", 0.1931, 0.5725, 0.2838], ["O", "4e", 0.2604, 0.6631, 0.6154], ["O", "4e", 0.278, 0.1799, 0.1547], ["O", "4e", 0.3246, 0.5244, 0.8869], ["O", "4e", 0.4545, 0.0147, 0.6927], ["O", "4e", 0.4947, 0.1742, 0.0087]], "relaxed_in": "r²SCAN", "starting_structure": "a measured one from the Crystallography Open Database"}, "values": {"host_band_gap_eV": 3.8, "stable_charges": [1, 0, -1], "transition_levels": [{"charges": "+1/0", "above_valence_band_eV": 0.82, "below_conduction_band_eV": 2.98}, {"charges": "0/-1", "above_valence_band_eV": 1.33, "below_conduction_band_eV": 2.47}]}, "ground_state": {"method": "r²SCAN", "program": "our DFT code", "energy_above_hull_meV_per_atom": 0, "magnetic_order": "none"}, "notes_on_the_results": {"notes": ["Charges from +1 to −1 were calculated, in a supercell of 120 atoms whose images lie 10.4 Å apart. There, at one mean-value k-point, away from Γ, VASP relaxed 13 defect structures with PBEsol, and then, with r²SCAN, the best at each charge that the defect held. A relaxation stops, often at its first step in the second functional, once it is predicted to gain under 4 meV more in the first or 8 meV in the second, and that gain is counted. One that runs out of steps may have up to 50 meV left. The size correction (after Kumagai and Oba) uses a static permittivity of 8.8 to 14.5 by axis. Of three sites it is on the one that is lowest at a charge of −1, by 0.19 and 0.75 eV in PBEsol. Its other charges were started only there, and on another site its levels may differ. Of the nine sites that O has, only three were calculated.", "VASP then ran HSE06 on three of the defect's structures and on the perfect cell, with the atoms held. Those are the states that were stable in r²SCAN or might become so, and the hybrid hasn't tested any other charge. The valence-band top is the perfect cell's highest level, moved by r²SCAN's step from its k-point to the true top, and the gap of 3.8 eV is HSE06's by our DFT code.", "As the Fermi level rises through the gap, the defect's charge goes from +1 to 0, then −1. (+1/0) lies 0.82 eV above the valence-band top and 2.98 eV below the conduction-band bottom. (0/−1) lies 1.33 eV above the valence-band top and 2.47 eV below the conduction-band bottom.", "Counting from the valence-band top, the study from r²SCAN's energies, in the same gap, has (+1/0) at 0.99 eV; (0/−1) at 1.47 eV.", "At a charge of −1, it has 1 As at 1.74 Å and 3 Zn at 2.02 to 2.07 Å, where O had 1 As at 1.68 Å and 2 Zn at 2.13 to 2.22 Å, and one Zn atom has moved 0.8 Å towards the defect's site. At a charge of 0, with one unpaired electron and 71% of the atoms' spin on one N, it has 1 As at 1.80 Å and 2 Zn at 2.07 to 2.22 Å, where O had 1 As at 1.68 Å and 1 Zn at 2.13 Å, and one Zn atom has moved 0.8 Å towards the defect's site. At a charge of +1, with two unpaired electrons and 71% of the atoms' spin on one N, it has 1 As at 1.84 Å and 1 Zn at 2.14 Å, where O had 1 As at 1.68 Å and 1 Zn at 2.13 Å.", "At a charge of +1, HSE06 leaves a force of 1.0 eV/Å, net of any in the perfect cell, on an atom, so that state might gain up to some tenths of an eV by relaxing.", "In the study in r²SCAN, the last hole at a charge of +1 is bound hardly more deeply, if at all, than one that traps itself in the perfect crystal, which gains 0.85 eV with its self-interaction avoided. So it may belong or pass to the host, and that charge may not be stable. HSE06 often makes so wide a gap too narrow, by a few tenths of an eV or, in the widest, by over 2 eV, so levels may lie further from one edge or both than is given, and one just inside the true gap may be missed.", "Another form of this crystal is 1 meV per atom lower, so this one may be unstable to a distortion that this supercell can't hold."], "on_the_method": {"known_error": "Only two deep acceptors' levels were checked, which were 0.06 and 0.13 eV deeper than measured."}}, "run_times": {"this_property": ["Our DFT code, r²SCAN single point (60 atoms, 16 k-points): 12 s on 16 vCPUs (AMD EPYC).", "Our DFT code, HSE06 single point with band energies (60 atoms, 20 k-points, bands at 1 k-point): 49 min on 32 vCPUs (AMD EPYC).", "Our DFT code, r²SCAN single point with band energies (60 atoms, 36 k-points, bands at 4 k-points): 19 s on 16 vCPUs (AMD EPYC).", "Our DFT code, r²SCAN DFPT Γ-point phonons, permittivity and Born charges with their ground state (60 atoms, 24 k-points, further k-points of its own for the field's response): 12 min on 16 vCPUs (AMD EPYC).", "pydefect, finite-size charge corrections, 14 runs: 2 to 4 s each on 4 vCPUs (AMD EPYC), summing to 35 s.", "Its runs, timed or not, include those on the perfect crystal, and the semilocal search for the defect's structures."]}}